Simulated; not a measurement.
{"formula": "AgHgAsS3", "space_group": "Cc", "property": "quasiparticle band gap", "method": {"name": "G₀W₀ from r²SCAN with the DFT code's correction for the incomplete basis, without phonons or spin–orbit coupling, but for the values that name the coupling", "program": "The DFT code, with the basis correction from", "known_error": "In our tests on 29 compounds of Ag, G₀W₀ from r²SCAN with the basis correction and the self-energy's diagonal alone missed 16 measured band gaps by 0.2 eV on average (by 7% in the median) and by 0.4 at worst, and was too wide in 4 and too narrow in 12. It lay from 0.27 eV below to 0.70 eV above the 13 measured optical gaps, which excitons can lower, and differed from them by 9% in the median. Spin–orbit coupling was included in those tests."}, "notes": ["For the gap with spin–orbit coupling, each band edge is moved as the coupling moves it in r²SCAN.", "Coordinates of k are in the reciprocal axes of the conventional cell."], "structure": {"cell": {"a": 6.701, "b": 11.339, "c": 7.848, "beta": 114.13}, "sites": [["Ag", "4a", 0, 0.0195, 0], ["Hg", "4a", 0.0231, 0.3189, 0.5332], ["As", "4a", 0.0278, 0.3528, 0.0485], ["S", "4a", 0.3953, 0.375, 0.1936], ["S", "4a", 0.4268, 0.0093, 0.1742], ["S", "4a", 0.469, 0.2855, 0.7377]], "relaxed_in": "r²SCAN", "starting_structure": "a measured one from the Crystallography Open Database"}, "values": {"band_gap_eV": 2.2, "gap_type": "indirect", "valence_top_at": "near k = (0.06, 1, 0.26)", "conduction_bottom_at": "Γ", "least_direct_gap_eV": 2.31, "least_direct_gap_at": "Γ", "numerical_error_eV": 0.25, "quasiparticle_weight_at_valence_top": 0.75, "quasiparticle_weight_at_conduction_bottom": 0.78, "gap_between_the_same_states_in_r²SCAN_eV": 1.51, "gap_between_the_same_states_with_bare_exchange_eV": 7.8, "band_gap_with_spin_orbit_eV": 2.2, "least_direct_gap_with_spin_orbit_eV": 2.31}, "measured": ["Measured: band gap 1.9 eV (powder).", "Measured: optical gap 1.9 eV (at an unstated temperature)."], "ground_state": {"method": "r²SCAN", "program": "dft", "energy_above_hull_meV_per_atom": 4, "band_gap_eV": 1.51, "band_gap_with_spin_orbit_eV": 1.51, "magnetic_order": "none"}, "notes_on_the_results": {"notes": ["On 24 k-points, with the screening and the empty bands cut off at 100 eV, G₀W₀'s gap is an unconverged 2.11 eV between the final edge states. Extrapolating the mesh, from 12 and 24 points, changes that by −0.04 eV. The DFT code's own correction for the incomplete basis, taken from two further runs on that finer mesh, one without it and one with it and with the program's own choice of bands and screening cutoff, changes it by +0.13 eV. An edge lies between the mesh's points, where the correction is interpolated. The numerical error is about ±0.25 eV, mostly from the basis. The basis's share of that error isn't measured for this crystal, but is taken as 40% of the correction, and at least 0.25 eV.", "The compact d levels of Ag converge very slowly with the basis in GW, so where they form a band edge, the gap rests on the DFT code's correction for that basis, and may be off by a few tenths of an eV.", "Spin–orbit coupling changes r²SCAN's gap by under 0.02 eV.", "As is usual, this G₀W₀ takes only the self-energy's diagonal, and linearises the quasiparticle equation. The weights Z are from the runs without the basis correction.", "The DFT code gives the quasiparticle levels and their correction for the basis, and our own scripts extrapolate them in k-points and interpolate them onto a denser mesh of k-points."]}, "run_times": {"this_property": ["G₀W₀@r²SCAN quasiparticle energies with their ground state (12 atoms, 12 k-points, 690 bands, 100 eV screening cutoff): 47 s on 4 vCPUs (Intel Xeon).", "G₀W₀@r²SCAN quasiparticle energies with their ground state (12 atoms, 24 k-points, 690 bands, 100 eV screening cutoff): 39 s on 16 vCPUs (Intel Xeon).", "r²SCAN single point with band energies, 2 runs (12 atoms, 36 k-points): 11 s (bands at 2 k-points) and 20 s (bands at 9 k-points) on 4 vCPUs (Intel Xeon).", "G₀W₀@r²SCAN quasiparticle energies without the basis correction, with their ground state (12 atoms, 24 k-points, 690 bands, 100 eV screening cutoff): 6.0 min on 4 vCPUs (Intel Xeon).", "G₀W₀@r²SCAN quasiparticle energies with the basis correction, with their ground state (12 atoms, 24 k-points, 423 bands, 100 eV screening cutoff): 4.8 min on 4 vCPUs (Intel Xeon).", "r²SCAN+SOC single point with band energies (12 atoms, 36 k-points, with a search for the band edges over many further k-points): 17 s on 16 vCPUs (AMD EPYC).", "Together these used 64 vCPU-minutes."]}}